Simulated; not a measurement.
{"material": "amorphous Si₇₇N₁₁H₇O₅ at 2.529 g/cm³", "family": "covalent amorphous films", "design": {"base": "Si", "second": "N", "second_percent": 11, "third": "H", "third_percent": 7, "fourth": "O", "fourth_percent": 5, "packing": 105}, "nominal_atomic_percent": {"H": 7.0, "N": 11.0, "O": 5.0, "Si": 77.0}, "method": "One cell of this glass, which learned potentials quenched from the melt and DFT then relaxed. One cell's values scatter about the glass's. Springs hindered gas molecules from forming while it was hot, and O from bonding to C or H. The density is an input. So fast a quench leaves far more dangling bonds than a real film has, and the composition may really crystallise or unmix. VASP then calculated the cells in r²SCAN+rVV10 at one k-point, without spin. A cell counts as relaxed if no force is over 0.15 eV/Å. A learned potential proposes how the ions follow a strain or a field, and directions in which it slides are pinned. That can leave one cell's modulus a fifth too high. The moduli are Voigt's averages, an upper bound. Neighbours are counted within 0.4 Å of the sum of their covalent radii but not across four-membered rings, and their means are over the atoms other than hydrogen. The mean bond length averages each kind of bond's median, and leaves out bonds to hydrogen. The formation energy is from the elements' crystals and molecules, whose runs had their own cutoff and k-meshes, with no correction. The electrons' responses are plain r²SCAN's. The spectrum is of independent electrons on a finer mesh, with the empty bands raised by HSE06's shift. The index is at 633 nm, from ε∞ in a finite field, with that spectrum's dispersion. A defect's absorption can pull a cell's index below √ε∞.", "check_against_measurements": {"summary": "Against measurements on deposited films, at their measured densities, this method's mean error, and its root-mean-square error in a change, were: Young's modulus 15% high and 31% (9 cases, and 4 with no value); index 31% high and 76% (10 cases, and 7 with no value); dielectric constant κ 4% low and 23% (13 cases, and 1 with no value). Over amorphous materials of all sorts, they were 1% high and 2% for 50 bond lengths, and 1% high and 13% for 53 coordination numbers. The index did no better than predicting no change. No formation energy or thermal conductivity was compared.", "properties": {"Young's modulus": {"bar": "missed, with an error in a change of 31%, against a bar of 22% and 143% for predicting no change", "least_change_taken_as_resolved": "37%"}, "dielectric constant κ": {"bar": "missed, with an error in a change of 23%, against a bar of 15% and 40% for predicting no change", "least_change_taken_as_resolved": "27%"}, "mean bond length": {"bar": "missed, with an error in a change of 2.7% among films, against a bar of 2% and 22% for predicting no change", "least_change_taken_as_resolved": "4%"}, "mean coordination number": {"bar": "missed, with an error in a change of 13% (15% among films), against a bar of 10% and 69% for predicting no change", "least_change_taken_as_resolved": "17%"}}, "failed": {"refractive index": "an error in a change of 76%, against a bar of 3.5% and 18% for predicting no change"}}, "atoms_in_the_cell": {"H": 8, "N": 12, "O": 5, "Si": 83}, "density_g_per_cm3": 2.529, "youngs_modulus_gpa": 121.307, "mean_coordination": 3.81, "mean_bond_length_angstrom": 2.176, "formation_energy_ev_per_atom": -0.135, "pressure_gpa": 4.554, "bulk_modulus_gpa": 92.486, "shear_modulus_gpa": 47.334, "hse06_gap_between_levels_at_gamma_ev": 0.399, "failures": ["It gave no response to a field. Its gap in r²SCAN is under 0.25 eV, which is too narrow for a finite field."], "structure_from_the_learned_potential": {"cubic_cell_side_angstrom": 11.932, "positions_angstrom": {"H": [[2.65, 7.312, 5.23], [0.046, 11.583, 5.694], [2.84, 8.273, 11.33], [1.13, 10.472, 4.363], [7.45, 7.512, 11.077], [0.914, 6.078, 8.412], [10.912, 9.956, 4.608], [8.969, 0.898, 0.095]], "N": [[9.899, 0.357, 4.455], [5.778, 6.193, 7.154], [9.907, 10.576, 1.327], [5.326, 9.09, 11.324], [8.623, 2.766, 3.618], [3.68, 9.732, 9.296], [7.933, 0.24, 2.44], [10.518, 1.457, 2.02], [4.219, 7.039, 9.53], [6.957, 11.273, 11.779], [9.829, 4.106, 1.509], [4.252, 8.482, 6.926]], "O": [[11.731, 7.986, 4.052], [1.14, 5.117, 6.043], [4.324, 4.489, 4.636], [3.126, 6.136, 7.267], [0.941, 9.23, 2.191]], "Si": [[9.819, 7.453, 1.661], [0.044, 10.545, 7.01], [2.511, 10.271, 4.85], [7.619, 0.713, 0.666], [0.108, 7.842, 2.457], [9.626, 9.246, 0.176], [6.61, 1.395, 8.214], [3.991, 8.494, 10.429], [3.851, 8.908, 3.512], [6.654, 2.849, 0.368], [10.026, 4.196, 6.521], [3.993, 0.545, 11.13], [2.908, 1.971, 0.772], [5.306, 8.64, 5.324], [4.864, 5.071, 3.181], [8.346, 7.393, 3.469], [8.9, 1.54, 8.589], [7.124, 9.297, 8.724], [0.565, 4.154, 3.267], [4.737, 3.315, 1.595], [11.664, 2.215, 10.48], [11.196, 3.07, 1.722], [1.238, 2.068, 4.124], [1.586, 11.851, 8.044], [11.063, 11.89, 1.266], [11.323, 1.012, 5.193], [2.52, 0.637, 2.665], [10.216, 4.981, 8.809], [8.182, 3.692, 5.059], [9.755, 5.492, 0.439], [4.592, 2.915, 5.067], [9.547, 11.68, 9.819], [6.449, 10.739, 5.443], [9.569, 10.574, 4.584], [8.763, 7.633, 5.968], [1.165, 10.788, 1.665], [1.53, 5.392, 11.587], [6.47, 2.9, 6.431], [11.069, 7.307, 5.388], [10.657, 2.075, 7.101], [6.363, 7.855, 0.103], [4.405, 6.924, 7.815], [11.493, 0.027, 10.979], [3.666, 6.821, 2.326], [0.37, 8.278, 7.105], [1.025, 3.174, 0.098], [0.628, 1.98, 8.427], [1.123, 10.272, 11.284], [2.518, 8.415, 6.212], [8.333, 9.892, 6.461], [6.591, 6.73, 5.712], [2.689, 11.039, 9.831], [8.27, 3.833, 2.25], [2.496, 3.223, 8.065], [4.898, 9.754, 8.089], [5.284, 11.761, 7.111], [7.067, 8.767, 2.13], [6.347, 11.91, 3.419], [2.651, 2.272, 5.949], [7.973, 10.303, 10.707], [1.51, 5.988, 1.973], [11.387, 6.094, 10.727], [8.628, 10.423, 2.463], [3.781, 5.663, 10.609], [7.942, 5.411, 9.159], [9.957, 10.519, 7.955], [5.55, 2.055, 10.236], [1.777, 5.274, 7.51], [11.5, 8.498, 10.905], [6.15, 4.649, 7.89], [5.279, 10.214, 2.331], [4.701, 1.537, 3.205], [3.142, 0.087, 6.317], [9.252, 1.266, 3.181], [9.555, 3.175, 10.107], [11.652, 5.086, 5.204], [5.07, 6.002, 0.584], [10.67, 8.457, 8.781], [4.407, 3.82, 9.306], [7.958, 4.532, 11.269], [8.56, 7.493, 8.432], [7.132, 5.429, 3.771], [5.323, 10.701, 0.094]]}}, "structure_relaxed_by_dft": {"cubic_cell_side_angstrom": 11.932, "positions_angstrom": {"H": [[2.674, 7.33, 5.184], [0.094, 11.604, 5.738], [2.746, 8.204, 11.304], [1.103, 10.47, 4.393], [7.398, 7.536, 11.124], [0.822, 6.049, 8.304], [11.166, 10.133, 4.184], [8.9, 0.946, 0.048]], "N": [[9.919, 0.392, 4.478], [5.733, 6.159, 7.15], [9.862, 10.605, 1.226], [5.226, 9.072, 11.432], [8.684, 2.787, 3.622], [3.658, 9.715, 9.32], [7.939, 0.243, 2.462], [10.499, 1.437, 1.983], [4.211, 7.034, 9.545], [6.918, 11.266, 11.833], [9.815, 4.086, 1.452], [4.282, 8.503, 6.937]], "O": [[11.67, 7.981, 4.047], [1.206, 5.09, 5.97], [4.296, 4.524, 4.708], [3.064, 6.267, 7.28], [0.925, 9.208, 2.193]], "Si": [[9.802, 7.434, 1.621], [0.068, 10.58, 7.102], [2.494, 10.269, 4.859], [7.582, 0.728, 0.686], [0.071, 7.824, 2.457], [9.59, 9.225, 0.136], [6.625, 1.366, 8.214], [3.944, 8.474, 10.465], [3.88, 8.887, 3.552], [6.657, 2.888, 0.432], [10.044, 4.178, 6.503], [3.979, 0.539, 11.156], [2.91, 1.97, 0.793], [5.378, 8.649, 5.345], [4.815, 5.07, 3.233], [8.363, 7.345, 3.47], [8.906, 1.525, 8.637], [7.114, 9.396, 8.746], [0.521, 4.143, 3.25], [4.715, 3.346, 1.617], [11.64, 2.207, 10.488], [11.177, 3.051, 1.704], [1.247, 2.069, 4.132], [1.671, 11.902, 8.019], [11.051, 11.881, 1.208], [11.326, 1.034, 5.242], [2.55, 0.619, 2.692], [10.202, 4.978, 8.774], [8.177, 3.694, 5.049], [9.735, 5.475, 0.381], [4.595, 2.937, 5.09], [9.491, 11.641, 9.859], [6.58, 10.717, 5.486], [9.773, 10.56, 4.44], [8.757, 7.594, 6.025], [1.16, 10.761, 1.658], [1.522, 5.355, 11.569], [6.484, 2.875, 6.42], [11.039, 7.287, 5.393], [10.671, 2.075, 7.147], [6.309, 7.838, 0.159], [4.413, 6.947, 7.838], [11.486, 0.003, 10.921], [3.633, 6.814, 2.354], [0.361, 8.29, 7.104], [1.027, 3.137, 0.101], [0.67, 2.017, 8.458], [1.105, 10.245, 11.27], [2.539, 8.393, 6.225], [8.568, 9.879, 6.276], [6.596, 6.692, 5.722], [2.688, 11.05, 9.843], [8.272, 3.834, 2.239], [2.538, 3.256, 8.066], [4.907, 9.747, 8.143], [5.339, 11.712, 7.12], [7.091, 8.773, 2.144], [6.376, 11.919, 3.477], [2.66, 2.283, 5.963], [7.903, 10.275, 10.745], [1.479, 5.974, 1.959], [11.383, 6.072, 10.692], [8.658, 10.439, 2.431], [3.781, 5.652, 10.619], [7.938, 5.436, 9.135], [9.936, 10.515, 7.972], [5.583, 2.011, 10.258], [1.785, 5.289, 7.46], [11.468, 8.495, 10.869], [6.158, 4.631, 7.875], [5.292, 10.221, 2.397], [4.742, 1.55, 3.223], [3.21, 0.091, 6.272], [9.271, 1.269, 3.192], [9.538, 3.195, 10.125], [11.675, 5.087, 5.203], [5.042, 5.975, 0.606], [10.619, 8.438, 8.758], [4.449, 3.797, 9.331], [7.881, 4.564, 11.25], [8.459, 7.561, 8.506], [7.092, 5.41, 3.747], [5.278, 10.697, 0.163]]}}, "run_times": ["melt and quenches on learned NEPs in LAMMPS, and an anneal on PET-MAD-S 1.6, 6 runs (101 to 108 atoms): 2,408 to 6,340 s each on 4 vCPUs (AMD EPYC, Intel Xeon).", "r²SCAN+rVV10 relaxation in VASP, 6 runs (101 to 108 atoms): 519 to 2,473 s each on 16 vCPUs (AMD EPYC, Intel Xeon).", "r²SCAN response to a field in VASP, 2 runs (101 to 107 atoms): 3,436 to 4,043 s each on 16 vCPUs (AMD EPYC).", "r²SCAN+rVV10 force constants in VASP (101 atoms): 1,173 s on 16 vCPUs (AMD EPYC).", "r²SCAN+rVV10 elastic constants in VASP, 6 runs (101 to 108 atoms): 946 to 1,904 s each on 16 vCPUs (AMD EPYC, Intel Xeon).", "HSE06 levels in VASP, 4 runs (101 to 108 atoms): 131 to 189 s each on 16 vCPUs (AMD EPYC).", "r²SCAN optical spectrum in VASP, 4 runs (101 to 108 atoms): 651 to 914 s each on 16 vCPUs (AMD EPYC).", "r²SCAN+rVV10 force constants in VASP, with no result: 341 s on 16 vCPUs (Intel Xeon).", "r²SCAN response to a field in VASP, with no result, 2 runs: 56 to 132 s each on 16 vCPUs (AMD EPYC, Intel Xeon)."]}